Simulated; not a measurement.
{"formula": "SrHfO3", "space_group": "R-3", "property": "effective masses", "method": {"name": "r²SCAN without spin–orbit coupling or phonons, as the bare bands' conductivity masses, averaged over each edge's carriers at 300 K", "program": "The DFT code and BoltzTraP2 26.3.1", "known_error": "We have no test on bands as narrow as its holes', whose masses depend strongly on the functional, and whose real carriers often hop as small polarons, while in our tests the electrons' masses of 12 semiconductors were 8% off HSE06's."}, "notes": ["A carrier's mass is the harmonic mean over directions.", "The distance to the next band is the least at one k-point, among the states within 0.1 eV of the edge.", "Coordinates of k are in the reciprocal axes of the conventional cell.", "The remaining notes are on the crystal's structure and ground state.", "The gap in r²SCAN is typically 20 to 30% too narrow, by our tests."], "caution": "The crystal's structure or ground state is in some doubt; see the notes after the results.", "structure": {"cell": {"a": 5.648, "c": 16.065}, "sites": [["Sr", "6c", 0, 0, 0.134], ["Hf", "6c", 0, 0, 0.3456], ["O", "18f", 0.0153, 0.4059, 0.9264]], "relaxed_in": "r²SCAN", "starting_structure": "a calculated one from the Open Quantum Materials Database"}, "values": {"electron_mass_mₑ": 0.47, "electron_masses_by_direction_mₑ": {"in the ab plane": 0.48, "along c": 0.45}, "electron_density_of_states_mass_mₑ": 0.46, "effective_density_of_conduction_states_at_300_K_per_cm3": 7.9e+18, "conduction_bottom_at": "Γ", "distance_to_the_next_conduction_band_eV": 1.06, "hole_mass_mₑ": 3.2, "hole_masses_by_direction_mₑ": {"in the ab plane": 2.8, "along c": 4.4}, "hole_density_of_states_mass_mₑ": 9.6, "effective_density_of_valence_states_at_300_K_per_cm3": 7.4e+20, "valence_top_at": "near k = (0, 0.4, 0.63)", "distance_to_the_next_valence_band_eV": 0.05}, "ground_state": {"method": "r²SCAN", "program": "dft", "energy_above_hull_meV_per_atom": 86, "magnetic_order": "none"}, "notes_on_the_results": {"notes": ["The remaining notes are on the crystal's structure and ground state.", "The crystal lies 86 meV per atom above another structure of this formula, one from the Materials Project in space group Pnma."]}, "run_times": {"this_property": ["r²SCAN single point with band energies, 2 runs (10 atoms, 4×4×4 k-mesh): 4 s (bands at 1 k-point) and 10 s (bands at 74 k-points) on 4 vCPUs (AMD EPYC).", "r²SCAN single point with band energies, 4 runs (10 atoms, 4×4×4 k-mesh): from 7 s (bands at 320 k-points) to 12 s (bands at 265 k-points) on 16 vCPUs, summing to 40 s.", "BoltzTraP2, band interpolation and Boltzmann transport (10 atoms, 5 bands, 583 irreducible k-points): 10 s on 4 vCPUs (AMD EPYC).", "Together these used 12 vCPU-minutes."]}}